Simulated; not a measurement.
{"formula": "Mg2CuIn8", "space_group": "P4/mmm", "property": "relaxed structure and formation energy", "method": {"name": "r²SCAN", "program": "dft", "known_error": "On alloys and other crystals with few anions or none in our tests, it missed measured formation enthalpies by 0.05 eV per atom and volumes by 1.5% on average. Its competing phases and elements may have used any of our builds. Put on one zero, their energies agreed within 0.13 meV per atom in nine of ten, but about one magnetic run in fifty ended in another state."}, "notes": ["A learned potential took the relaxation's first steps, and DFT finished it. No distortion of lower symmetry was looked for, except any that an order of spins or orbitals brings, so the crystal may be unstable against one.", "The hull is built from a list of measured and predicted phases of these elements, in the same method. Most of those were relaxed by a learned potential and then loosely by DFT, which in a few left the potential's cell as it was.", "In our tests the cohesive energies of 22 transition metals missed by 0.4 eV per atom on average, and a compound carries its elements' errors in proportion.", "The states at the Fermi level are averaged over about 0.1 eV.", "A label such as In1 counts that element's sites, in the structure's order.", "The formation energy is relative to hcp Mg, fcc Cu and tetragonal In.", "Our list of phases has no other structure of this formula, so none was compared."], "structure": {"cell": {"a": 4.518, "c": 12.605}, "sites": [["Mg", "2g", 0, 0, 0.3156], ["Cu", "1a", 0, 0, 0], ["In", "2e", 0, 0.5, 0.5], ["In", "2h", 0.5, 0.5, 0.3067], ["In", "4i", 0, 0.5, 0.126]], "relaxed_in": "r²SCAN", "before_relaxation": {"source": "a calculated one from the Alexandria database", "space_group": "P4/mmm", "cell": {"a": 4.702, "c": 12.185}, "sites": [["Mg", "2g", 0, 0, 0.3156], ["Cu", "1a", 0, 0, 0], ["In", "2e", 0, 0.5, 0.5], ["In", "2h", 0.5, 0.5, 0.3117], ["In", "4i", 0, 0.5, 0.1287]]}}, "values": {"formation_energy_eV_per_atom": -0.039, "energy_above_hull_meV_per_atom": 44, "cohesive_energy_eV_per_atom": 2.45, "band_gap_eV": 0.0, "states_at_fermi_level_per_eV_per_atom": 0.39, "unenhanced_sommerfeld_coefficient_mJ_per_K2_per_mol_of_atoms": 0.93, "density_g_per_cm3": 6.65, "volume_Å3_per_atom": 23.39, "magnetic_order": "none", "dimensions_of_bonding": 3, "is_polar": false, "nearest_neighbours_Å": {"Cu–In": 2.76, "In–In": 3.18, "Mg–In": 3.2}, "neighbours": {"Mg": "12 In (4 at 3.20, 4 at 3.24 and 4 at 3.29 Å) [cuboctahedron]", "Cu": "8 In at 2.76 Å [cube]", "In1": "8 In (4 at 3.19 and 4 at 3.32 Å) and 4 Mg at 3.24 Å [cuboctahedron]", "In2": "4 Mg at 3.20 Å and 8 In (4 at 3.21 and 4 at 3.32 Å) [cuboctahedron]", "In3": "2 Cu at 2.76 Å (110° apart), 7 In (1 at 3.18, 4 at 3.19 and 2 at 3.21 Å) and 2 Mg at 3.29 Å"}, "shortest_distances_of_other_pairs_Å": {"Mg–Cu": 3.98}, "lowest_mixture_of_other_formulas": [{"formula": "Mg2In5", "space_group": "P4/mbm", "share_of_atoms": 0.636, "formation_energy_eV_per_atom": -0.096, "structure_is_by_analogy": true}, {"formula": "CuIn2", "space_group": "Fm-3m", "share_of_atoms": 0.273, "formation_energy_eV_per_atom": -0.078, "structure_is_by_analogy": true}, {"formula": "In", "share_of_atoms": 0.091}], "energy_above_that_mixture_meV_per_atom": 44}, "notes_on_the_results": {"notes": ["The relaxed crystal is itself among the listed phases, one from Alexandria.", "No moments survive from a start with parallel spins."]}, "run_times": {"relaxation_and_ground_state": ["The learned potential PET-MAD, first guess at the structure, which DFT may not use (11 atoms): 18 s on 4 vCPUs (AMD EPYC).", "r²SCAN single point, 4 runs (11 atoms): from 10 s (128 k-points, light settings) to 18 s (324 k-points) on 4 vCPUs (AMD EPYC), summing to 55 s.", "r²SCAN relaxation, 2 runs (11 atoms): 12 s (144 k-points, 7 steps) and 21 s (324 k-points, 9 steps) on 16 vCPUs (AMD EPYC).", "r²SCAN single point with band energies (11 atoms, 196 k-points, bands at 111 k-points): 10 s on 16 vCPUs (AMD EPYC).", "Together these used 16 vCPU-minutes."]}}